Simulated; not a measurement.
{"formula": "LaAsO4", "space_group": "I4_1/a", "property": "point defect", "of": {"defect": "Tb on La's site"}, "method": {"name": "HSE06 supercell at one k-point, with the atoms held where r²SCAN left them after a search in PBEsol, and corrected for its size, with the 4f electrons of Tb held in the core, as many as Tb³⁺ has", "program": "VASP 6.6.1, with our DFT code for the band gap and the permittivities, and pydefect 0.10.1 for the correction", "known_error": "This sort of defect wasn't checked systematically, but donors' levels deeper than 0.1 eV were 0.3 eV from measured ones on average, and anion vacancies' 0.5 eV; any level at which the 4f shell of Tb gains or loses an electron is missing, and so is any charge that needs one."}, "notes": ["Charges from +2 to −2 were calculated, in a supercell of 60 atoms whose images lie 10.1 Å apart. There, at one mean-value k-point, away from Γ, VASP relaxed 18 defect structures with PBEsol, and then, with r²SCAN, the best at each charge that the defect held. A relaxation stops, often at its first step in the second functional, once it is predicted to gain under 4 meV more in the first or 8 meV in the second, and that gain is counted. One that runs out of steps may have up to 50 meV left. The size correction (after Kumagai and Oba) uses a static permittivity of 12.6 to 15.5 by axis.", "An electron that might trap itself beside it wasn't sought.", "The remaining notes are on the crystal's structure and ground state.", "A real form can lie above another if it is made at high pressure or temperature. DFT can also misrank two forms, as r²SCAN puts rutile above anatase, and hcp Co above bcc.", "The gap in r²SCAN is typically 20 to 30% too narrow, by our tests."], "caution": "Some of these results are doubtful; see the notes after them.", "values": {"stable_charges": null, "transition_levels": null}, "structure": {"origin_choice": 2, "cell": {"a": 5.189, "c": 11.881}, "sites": [["La", "4a", 0, 0.25, 0.125], ["As", "4b", 0, 0.25, 0.625], ["O", "16f", 0.129, 0.0061, 0.7014]], "relaxed_in": "r²SCAN", "starting_structure": "a calculated one from the Materials Project"}, "ground_state": {"method": "r²SCAN", "program": "our DFT code", "energy_above_hull_meV_per_atom": 8, "magnetic_order": "none"}, "notes_on_the_results": {"notes": ["VASP then ran HSE06 on five of the defect's structures and on the perfect cell, with the atoms held. Those are the states that were stable in r²SCAN or might become so, and the hybrid hasn't tested any other charge. The valence-band top is the perfect cell's highest level, moved by r²SCAN's step from its k-point to the true top, and the gap of 6.3 eV is HSE06's by our DFT code.", "Its levels in HSE06 aren't settled, since the study in r²SCAN, with self-interaction taken out, traps a hole on it, and the hybrid binds it less than that study does, and by under 0.6 eV if at all, on a structure from that study.", "Counting from the valence-band top, the study from r²SCAN's energies, in the same gap, has (+2/+1) unsettled at 0.15 eV; (+1/0) at 0.79 eV; (0/−2) at 4.76 eV. That study's energy at a charge of +1 isn't plain r²SCAN's, whose self-interaction tends to spread a carrier. The trapped hole's energy is taken from its orbital, as calculated in the same structure without that carrier. Not all of that study's levels are settled.", "These further numbers aren't settled. By HSE06's own states, at +2, +1, 0, −1 and −2, the metastable (+1/0) lies 0.34 eV above the valence-band top, (+2/0) lies 0.54 eV above the valence-band top and (0/−2) lies 1.40 eV below the conduction-band bottom.", "The remaining notes are on the crystal's structure and ground state.", "The crystal lies 8 meV per atom above another structure of this formula, one from the Materials Project in space group P2_1/c."]}, "run_times": {"this_property": ["Our DFT code, r²SCAN single point (12 atoms, 75 k-points): 8 s on 4 vCPUs (Intel Xeon).", "Our DFT code, HSE06 single point with band energies (12 atoms, 32 k-points, bands at 4 k-points): 36 s on 16 vCPUs (Intel Xeon).", "Our DFT code, r²SCAN single point with band energies (12 atoms, 128 k-points, bands at 4 k-points): 7 s on 4 vCPUs (Intel Xeon).", "Our DFT code, r²SCAN DFPT Γ-point phonons, permittivity and Born charges with their ground state (12 atoms, 75 k-points, further k-points of its own for the field's response): 13 s on 16 vCPUs (AMD EPYC).", "pydefect, finite-size charge corrections, 26 runs: 2 to 5 s each on 4 vCPUs (AMD EPYC), summing to 67 s.", "Its runs, timed or not, include those on the perfect crystal, and the semilocal search for the defect's structures."]}}